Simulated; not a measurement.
{"formula": "PdSbTe", "space_group": "P2_1/c", "property": "relaxed structure and formation energy", "method": {"name": "r²SCAN+rVV10", "program": "dft"}, "notes": ["A learned potential took the relaxation's first steps, and DFT finished it. No distortion of lower symmetry was looked for, except any that an order of spins or orbitals brings, so the crystal may be unstable against one.", "The values with spin–orbit coupling rest on a further run, with no atom moved. All the others leave it out.", "The hull is built from a list of measured and predicted phases of these elements, in the same method. Most of those were relaxed by a learned potential and then loosely by DFT, which in a few left the potential's cell as it was.", "In our tests the cohesive energies of 22 transition metals missed by 0.4 eV per atom on average, and a compound carries its elements' errors in proportion.", "The states at the Fermi level are averaged over about 0.1 eV.", "The formation energy is relative to fcc Pd (ferromagnetic in r²SCAN+rVV10, unlike the real metal; the moments lower that metal by about 10 meV per Pd atom), rhombohedral Sb and trigonal Te."], "structure": {"cell": {"a": 6.849, "b": 6.569, "c": 6.814, "beta": 104.88}, "sites": [["Pd", "4e", 0.2468, 0.005, 0.2535], ["Sb", "4e", 0.1365, 0.1313, 0.8636], ["Te", "4e", 0.3535, 0.629, 0.1507]], "relaxed_in": "r²SCAN+rVV10", "before_relaxation": {"source": "a calculated one from the Alexandria database", "space_group": "P2_1/c", "cell": {"a": 6.883, "b": 6.626, "c": 6.908, "beta": 104.38}, "sites": [["Pd", "4e", 0.2479, 0.0048, 0.252], ["Sb", "4e", 0.1361, 0.1316, 0.8639], ["Te", "4e", 0.3526, 0.6288, 0.1463]]}}, "values": {"formation_energy_eV_per_atom": -0.362, "energy_above_hull_meV_per_atom": 22, "cohesive_energy_eV_per_atom": 3.61, "band_gap_eV": 0.0, "states_at_fermi_level_per_eV_per_atom": 0.47, "unenhanced_sommerfeld_coefficient_mJ_per_K2_per_mol_of_atoms": 1.1, "density_g_per_cm3": 7.98, "volume_Å3_per_atom": 24.69, "magnetic_order": "none", "formation_energy_with_spin_orbit_eV_per_atom": -0.356, "band_gap_with_spin_orbit_eV": 0.0, "states_at_fermi_level_with_spin_orbit_per_eV_per_atom": 0.47, "dimensions_of_bonding": 3, "is_polar": false, "nearest_neighbours_Å": {"Pd–Sb": 2.67, "Pd–Te": 2.72}, "neighbours": {"Pd": "3 Sb (1 at 2.67, 1 at 2.69 and 1 at 2.70 Å) and 3 Te (1 at 2.72, 1 at 2.76 and 1 at 2.77 Å)", "Sb": "3 Pd (1 at 2.67, 1 at 2.69 and 1 at 2.70 Å) and 1 Te at 2.89 Å [1 more Te at 3.69 Å]", "Te": "3 Pd (1 at 2.72, 1 at 2.76 and 1 at 2.77 Å) and 1 Sb at 2.89 Å [TePd₃Sb tetrahedron, angles 98 to 121°]"}, "shortest_distances_of_other_pairs_Å": {"Sb–Sb": 3.42}, "lowest_mixture_of_other_formulas": [{"formula": "PdSb2", "space_group": "Pa-3", "share_of_atoms": 0.5, "formation_energy_eV_per_atom": -0.353, "structure_is_from": "the Materials Project"}, {"formula": "PdTe2", "space_group": "P-3m1", "share_of_atoms": 0.5, "formation_energy_eV_per_atom": -0.349, "structure_is_from": "the Materials Project"}], "energy_above_that_mixture_meV_per_atom": -11}, "measured": ["Measured on PdSbTe (cobaltite type): band gap 0 eV (a metal, no gap).", "Measured on SbTePd (P213): volume 23.27 Å³/atom (diffraction)."], "notes_on_the_results": {"notes": ["Through its 3 Te, Pd shares an edge with 1 Pd, and corners with 4 Pd (Pd–Te–Pd 121°). That count leaves out Sb.", "The crystal lies 22 meV per atom above another structure of this formula, a measured one (COD 9012265) in space group P2_13. That structure has a formation energy of −0.384 eV per atom and 23.7 Å³ per atom, and is listed with 12 atoms in its primitive cell. On its own mesh of k-points, that structure's gap is zero in r²SCAN+rVV10.", "No lower state came from starting with parallel or opposed spins."], "on_the_method": {"known_error": "On compounds with a large volume per atom in our tests, it missed measured formation enthalpies by 0.06 eV per atom and volumes by 1.7% on average. Its competing phases and elements may have used any of our builds. Put on one zero, their energies agreed within 0.13 meV per atom in nine of ten, but about one magnetic run in fifty ended in another state."}}, "run_times": {"relaxation_and_ground_state": ["The learned potential PET-MAD, first guess at the structure, which DFT may not use (12 atoms): 12 s on 4 vCPUs (Intel Xeon).", "r²SCAN+rVV10 single point (12 atoms, 36 k-points, spin-polarised): 18 s on 4 vCPUs (AMD EPYC).", "r²SCAN+rVV10 single point, 11 runs: from 6 s (12 atoms, 120 k-points, light settings) to 24 s (24 atoms, 60 k-points, spin-polarised, light settings) on 16 vCPUs, summing to 2.5 min.", "r²SCAN+rVV10 relaxation, 2 runs (12 atoms): 15 s (150 k-points, 6 steps) and 20 s (288 k-points, 5 steps) on 16 vCPUs (AMD EPYC).", "r²SCAN+rVV10 single point with band energies (12 atoms, 144 k-points, bands at 224 k-points): 19 s on 16 vCPUs (AMD EPYC).", "r²SCAN+rVV10 single point with density of states (12 atoms, 72 k-points, 576-point k-mesh for the density of states): 10 s on 16 vCPUs (AMD EPYC).", "r²SCAN+rVV10+SOC single point with density of states (12 atoms, 72 k-points, 576-point k-mesh for the density of states): 65 s on 16 vCPUs (Intel Xeon).", "Together these used 77 vCPU-minutes."]}}